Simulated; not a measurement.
{"formula": "Mn2AgAu8", "space_group": "C2/m", "property": "magnetic moments under pressure", "method": {"name": "r²SCAN, from cells of slightly less and more volume with the shape and atoms relaxed, at 0 K", "program": "dft", "known_error": "In our tests of r²SCAN on three strongly magnetic metals, the net moment's fall with pressure was within 12% of the measured one in two of them, but three times too small in YFe₂, and in 29 crystals whose d ln m/d ln V was 1 or more, another meta-GGA found no magnetic order in half, and typically differed by a factor of two in the rest."}, "notes": ["The values leave out spin–orbit coupling.", "The remaining notes are on the crystal's structure and ground state.", "r²SCAN can give a metal moments that are too large, or that the real one lacks, and can choose the wrong order."], "values": {"log_moment_slope_with_log_volume": 0.28, "hydrostatic_bulk_modulus_GPa": 134}, "structure": {"cell": {"a": 14.701, "b": 4.071, "c": 6.562, "beta": 106.36}, "sites": [["Mn", "4i", 0.2753, 0, 0.3541], ["Ag", "2a", 0, 0, 0], ["Au", "4i", 0.099, 0, 0.4603], ["Au", "4i", 0.1818, 0, 0.9133], ["Au", "4i", 0.3573, 0, 0.8], ["Au", "4i", 0.4544, 0, 0.2718]], "relaxed_in": "r²SCAN", "starting_structure": "a calculated one from the Alexandria database"}, "ground_state": {"method": "r²SCAN", "program": "dft", "energy_above_hull_meV_per_atom": 20, "magnetic_order": "antiferromagnetic"}, "notes_on_the_results": {"notes": ["With 2% less and more volume (steps of 0.02 in ln V), and the shape and atoms relaxed, in the same magnetic order, the pressure changes by +2.84 and −2.52 GPa, which is a bulk modulus of 134 GPa. Each 1% of volume changes a by 0.35%, b by 0.30% and c by 0.36%, and the angles too.", "The integral of the spin density's size, which is 0.86 μB per atom, changes by −0.58% when squeezed and by +0.54% when stretched, so d ln m/d ln V is 0.28."]}, "run_times": {"this_property": ["r²SCAN relaxation in a fixed cell, 9 runs (22 atoms, 240 k-points, spin-polarised): from 93 s (1 step) to 3.9 min (3 steps) on 16 vCPUs, summing to 23 min."]}}